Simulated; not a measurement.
{"formula": "PdGeAs4", "space_group": "P2_1/c", "property": "relaxed structure and formation energy", "method": {"name": "r²SCAN", "program": "dft", "known_error": "On compounds other than oxides and halides in our tests, it missed measured formation enthalpies by 0.06 eV per atom and volumes by 1.6% on average. Its competing phases and elements may have used any of our builds. Put on one zero, their energies agreed within 0.13 meV per atom in nine of ten, but about one magnetic run in fifty ended in another state."}, "notes": ["A learned potential took the relaxation's first steps, and DFT finished it. No distortion of lower symmetry was looked for, except any that an order of spins or orbitals brings, so the crystal may be unstable against one.", "The hull is built from a list of measured and predicted phases of these elements, in the same method. Most of those were relaxed by a learned potential and then loosely by DFT, which in a few left the potential's cell as it was.", "In our tests the cohesive energies of 22 transition metals missed by 0.4 eV per atom on average, and a compound carries its elements' errors in proportion.", "The states at the Fermi level are averaged over about 0.1 eV.", "A label such as As1 counts that element's sites, in the structure's order.", "Our list of phases has no other structure of this formula, so none was compared."], "structure": {"cell": {"a": 6.147, "b": 6.146, "c": 6.156, "beta": 90.51}, "sites": [["Pd", "2a", 0, 0, 0], ["Ge", "2d", 0.5, 0, 0.5], ["As", "4e", 0.1039, 0.1189, 0.3826], ["As", "4e", 0.3782, 0.6077, 0.3919]], "relaxed_in": "r²SCAN", "before_relaxation": {"source": "a calculated one from the Alexandria database", "space_group": "P2_1/c", "cell": {"a": 6.182, "b": 6.203, "c": 6.229, "beta": 90.48}, "sites": [["Pd", "2a", 0, 0, 0], ["Ge", "2d", 0.5, 0, 0.5], ["As", "4e", 0.1043, 0.1204, 0.3815], ["As", "4e", 0.3772, 0.609, 0.3905]]}}, "values": {"formation_energy_eV_per_atom": -0.124, "energy_above_hull_meV_per_atom": 81, "cohesive_energy_eV_per_atom": 3.37, "band_gap_eV": 0.0, "states_at_fermi_level_per_eV_per_atom": 0.19, "unenhanced_sommerfeld_coefficient_mJ_per_K2_per_mol_of_atoms": 0.45, "density_g_per_cm3": 6.84, "volume_Å3_per_atom": 19.38, "magnetic_order": "none", "dimensions_of_bonding": 3, "is_polar": false, "nearest_neighbours_Å": {"As–As": 2.39, "Pd–As": 2.51, "Ge–As": 2.61}, "neighbours": {"Pd": "6 As (2 at 2.51, 2 at 2.53 and 2 at 2.54 Å) [PdAs₆ octahedron, angles 85 to 95°]", "Ge": "6 As (2 at 2.61, 2 at 2.62 and 2 at 2.64 Å) [GeAs₆ octahedron, angles 85 to 95°]", "As1": "1 As at 2.43 Å, 2 Pd at 2.53 and 2.54 Å and 1 Ge at 2.64 Å", "As2": "1 As at 2.39 Å, 1 Pd at 2.51 Å and 2 Ge at 2.61 and 2.62 Å"}, "lowest_mixture_of_other_formulas": [{"formula": "GeAs2", "space_group": "Pbam", "share_of_atoms": 0.5, "formation_energy_eV_per_atom": -0.064, "structure_is_from": "the Materials Project"}, {"formula": "PdAs2", "space_group": "Pa-3", "share_of_atoms": 0.5, "formation_energy_eV_per_atom": -0.345, "structure_is_from": "the Materials Project"}], "energy_above_that_mixture_meV_per_atom": 81}, "notes_on_the_results": {"notes": ["Through its 6 As, Pd shares corners with 4 Pd (Pd–As–Pd 118°) and 8 Ge. Through its 6 As, Ge shares corners with 8 Pd and 4 Ge (Ge–As–Ge 113°).", "The formation energy is relative to fcc Pd (ferromagnetic in r²SCAN, unlike the real metal; the moments lower that metal by about 10 meV per Pd atom), diamond Ge and black As (not its usual form).", "No lower state came from starting with parallel or opposed spins.", "Its electrons could fill whole bands, but these overlap the next by at least 0.99 eV."]}, "run_times": {"relaxation_and_ground_state": ["The learned potential PET-MAD, first guess at the structure, which DFT may not use (12 atoms): 11 s on 4 vCPUs (Intel Xeon).", "r²SCAN single point, 2 runs (12 atoms): 17 s (36 k-points, spin-polarised) and 17 s (128 k-points, light settings) on 4 vCPUs (Intel Xeon).", "r²SCAN single point, 8 runs: from 9 s (12 atoms, 128 k-points, spin-polarised, light settings) to 22 s (24 atoms, 4×4×4 k-mesh, spin-polarised, light settings) on 16 vCPUs (AMD EPYC), summing to 1.9 min.", "r²SCAN relaxation, 2 runs (12 atoms): 17 s (168 k-points, 5 steps) and 21 s (360 k-points, 4 steps) on 16 vCPUs (AMD EPYC).", "r²SCAN single point with band energies (12 atoms, 200 k-points, bands at 281 k-points): 15 s on 16 vCPUs (AMD EPYC).", "Together these used 48 vCPU-minutes."]}}